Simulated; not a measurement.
{"formula": "RbCoBr4", "space_group": "I4_1/amd", "property": "effective masses", "method": {"name": "r²SCAN+U+rVV10 without spin–orbit coupling or phonons, as the bare bands' conductivity masses, averaged over each edge's carriers at 300 K", "program": "The DFT code and BoltzTraP2 26.3.1"}, "notes": ["A carrier's mass is the harmonic mean over directions.", "The distance to the next band is the least at one k-point, among the states within 0.1 eV of the edge.", "The moments are held in their order, which a real crystal may have lost at 300 K. Another order, even of nearly the same energy, can halve or double a heavy mass.", "These masses can depend strongly on the U, and with the same U two codes differed by a quarter in one of our tests. Real carriers in such a crystal may hop as small polarons, which are left out.", "Coordinates of k are in the reciprocal axes of the conventional cell.", "The remaining notes are on the crystal's structure and ground state.", "In our tests on five chlorides and bromides, the gap in r²SCAN with a U was up to 1.5 eV too narrow.", "r²SCAN+U+rVV10 can choose the wrong magnetic order, or give one to a crystal that really has none."], "caution": "Some of these results are doubtful; see the notes after them.", "values": {"electron_mass_mₑ": 18, "electron_masses_by_direction_mₑ": {"in the ab plane": 30, "along c": 9.7}, "electron_density_of_states_mass_mₑ": 12, "effective_density_of_conduction_states_at_300_K_per_cm3": 1e+21, "conduction_bottom_at": "zone-boundary point k = (1, 0, 0)", "distance_to_the_next_conduction_band_of_its_spin_eV": 0.16, "hole_mass_mₑ": 5.2, "hole_masses_by_direction_mₑ": {"in the ab plane": 11, "along c": 2.6}, "hole_density_of_states_mass_mₑ": 7.1, "effective_density_of_valence_states_at_300_K_per_cm3": 4.8e+20, "valence_top_at": "near k = (0.5, 0.47, 0.5)", "distance_to_the_next_valence_band_of_its_spin_eV": 0.01}, "structure": {"origin_choice": 2, "cell": {"a": 10.496, "c": 8.335}, "sites": [["Rb", "4a", 0, 0.75, 0.125], ["Co", "4b", 0, 0.25, 0.375], ["Br", "16h", 0, 0.0666, 0.2191]], "relaxed_in": "r²SCAN+U+rVV10 (U = 2.3 eV on Co)", "starting_structure": "a calculated one from the Alexandria database"}, "ground_state": {"method": "r²SCAN+U+rVV10", "program": "dft", "energy_above_hull_meV_per_atom": 164, "magnetic_order": "antiferromagnetic"}, "notes_on_the_results": {"notes": ["The gap of these bands, 1.16 eV, is well under HSE06's, 2.25, but HSE06 can overstate the gaps of such compounds, so either may be the nearer."], "on_the_method": {"known_error": "We have no test on magnets or on bands as narrow as its electrons' and holes', whose masses depend strongly on the functional and the U, and whose real carriers often hop as small polarons."}}, "run_times": {"this_property": ["r²SCAN+U+rVV10 single point with band energies, 6 runs (12 atoms, 96 k-points, spin-polarised): from 15 s (bands at 2 k-points) to 2.9 min (bands at 320 k-points) on 16 vCPUs (Intel Xeon), summing to 7.9 min.", "BoltzTraP2, band interpolation and Boltzmann transport (12 atoms, 20 bands, 181 irreducible k-points): 6 s on 4 vCPUs (Intel Xeon).", "Together these used 2.1 vCPU-hours."]}}